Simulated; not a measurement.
{"formula": "PdS2", "space_group": "P2_1/c", "property": "refractive index and optical absorption", "method": {"name": "r²SCAN+rVV10 by independent particles, moved to HSE06's gap, without excitons, local fields, phonons or spin–orbit coupling", "program": "dft", "known_error": "In our tests on 54 crystals with direct gaps over 1.2 eV, it missed the refractive index measured below the gap by 3% on average, while Abbe numbers were about a quarter too high, and absorption near the edge was often only half the measured."}, "notes": ["Local fields would lower the index and the absorption most for light polarised perpendicular to its layers. In our tests on four layered semiconductors, that index less the one within the layers was 0.2 to 0.6 too high, so a large birefringence may be half the real one, and a small one many times too small or of the wrong sign.", "The onsets share the error of HSE06's gap. In our tests on nine compounds of Pd, Pt or Ir without moments, none an oxide, fluoride or chloride, HSE06 missed the measured gap by 0.3 eV on average, either way.", "Coordinates of k are in the reciprocal axes of the conventional cell."], "caution": "Some of these results are doubtful; see the notes after them.", "values": {"refractive_index_at_long_wavelengths": 3.19, "electronic_permittivity": 10.2, "refractive_index_at_589_nm": 3.98, "refractive_index_at_589_nm_by_polarisation": {"perpendicular to the bc plane": 2.8, "along c": 4.26, "along b": 4.63}, "birefringence_at_long_wavelengths": 1.019, "birefringence_at_589_nm": 1.828, "abbe_number": null, "onset_of_direct_absorption_at_1_per_μm_eV": 2.01, "onset_above_band_gap_eV": 0.52, "onset_of_direct_absorption_at_10_per_μm_eV": 2.39, "direct_absorption_at_589_nm_per_μm": 1.4, "efficiency_of_an_ideal_solar_cell_0.5_μm_thick_by_direct_absorption_percent": 15.3}, "structure": {"cell": {"a": 3.982, "b": 5.441, "c": 5.551, "beta": 107.61}, "sites": [["Pd", "2a", 0, 0, 0], ["S", "4e", 0.1681, 0.1035, 0.6464]], "relaxed_in": "r²SCAN+rVV10", "starting_structure": "a calculated one from the Alexandria database"}, "ground_state": {"method": "r²SCAN+rVV10", "program": "dft", "energy_above_hull_meV_per_atom": 0, "magnetic_order": "none"}, "notes_on_the_results": {"notes": ["Every transition is moved up by 0.77 eV, which makes the least direct gap 1.93 eV, as in HSE06. The band gap in HSE06 is 1.49 eV, and without phonons nothing is absorbed between the two.", "The transition across r²SCAN+rVV10's least direct gap, at a point near k = (0, 0.29, 0), is weak: its Kane energy 2|p|²/m is 0.16 eV, as a mean over polarisations. The first transition at that point whose mean Kane energy is 1 eV or more lies 2.62 eV higher.", "Some polarisation reaches 1 per μm at 1.93 eV, and at 2.31 eV all of them do, a spread of 0.37 eV. The first polarisation lies at 34° from c and the last at 39° from a, 77° apart.", "Up to 9 eV, the mean ε₂, smoothed, has peaks of 17 at 2.9 eV and 5.9 at 6.2 eV.", "Light of 589 nm lies above the direct gap, so the index there is the real part of a complex one, which we haven't tested and which can change fast with the wavelength. The mean index rises by 1.2177 from 656 to 486 nm, for an Abbe number of 2.4, which doesn't count, since the crystal absorbs at or near those wavelengths.", "Sunlight (AM1.5G) offers 29.4 mA/cm² above the band gap of 1.49 eV, of which a film 500 nm thick on a mirror, with no reflection at its front, absorbs 14.2 by direct transitions. With only the radiative loss of a perfect absorber with that gap, a film's efficiency would be 15.3%. With so indirect a gap a real film also absorbs with a phonon's help, as silicon does, and could be far more efficient.", "The remaining notes are on the crystal's structure and ground state.", "At its size, the gap in r²SCAN+rVV10 is typically 20 to 40% too narrow, by our tests, and can be under half the real one."]}, "run_times": {"this_property": ["HSE06 single point with band energies (6 atoms, 150 k-points, bands at 8 k-points): 68 s on 16 vCPUs (AMD EPYC).", "r²SCAN+rVV10 single point with independent-particle optics, 2 runs (6 atoms, 280 k-points): 18 s (1 k-point for the optics, 20 empty bands) and 2.9 min (34 empty bands) on 4 vCPUs (AMD EPYC).", "Together these used 31 vCPU-minutes."]}}